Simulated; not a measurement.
{"formula": "Ca2ZnAl7", "space_group": "P-4m2", "property": "Bader charges", "method": {"name": "r²SCAN, with Bader's analysis of the density", "program": "our DFT code", "known_error": "In our tests on over 100 crystals, our DFT code's and VASP's mean charges of an element differed by 0.01 e in the median, and by about 0.3 e at most, in perchlorates, where our DFT code's match a calculation with all the electrons."}, "notes": ["Sites are numbered by element in the order of the structure's list, and are given only where an element's atoms differ by 0.05 e or more.", "A Bader charge is not an oxidation state: in a salt it's usually smaller, and in an alloy it also counts how the atoms share the space.", "Our own script averages the atoms' charges, and gives any maximum of the density on a bond between two like atoms of a non-metal or metalloid to those atoms.", "Electrons between the atoms, as in an electride, count as an atom's unless the density has a maximum there."], "caution": "The crystal's structure or ground state is in some doubt; see the notes after the results.", "values": {"mean_charges_e": {"Ca": 1.37, "Zn": -0.82, "Al": -0.27}, "charges_of_unlike_sites_e": {"Al1": 0.06, "Al2": -0.02, "Al3": -0.01, "Al4": -0.99, "Al5": 0.02}, "mean_basin_volumes_Å3": {"Ca": 15.0, "Zn": 22.5, "Al": 21.9}}, "structure": {"cell": {"a": 4.274, "c": 11.253}, "sites": [["Ca", "2g", 0, 0.5, 0.245], ["Zn", "1a", 0, 0, 0], ["Al", "1b", 0.5, 0.5, 0], ["Al", "1c", 0.5, 0.5, 0.5], ["Al", "1d", 0, 0, 0.5], ["Al", "2g", 0, 0.5, 0.6399], ["Al", "2g", 0, 0.5, 0.8662]], "relaxed_in": "r²SCAN", "starting_structure": "a calculated one from the Alexandria database"}, "ground_state": {"method": "r²SCAN", "program": "our DFT code", "energy_above_hull_meV_per_atom": 29, "magnetic_order": "none"}, "notes_on_the_results": {"notes": ["The remaining notes are on the crystal's structure and ground state.", "The crystal lies 29 meV per atom above another structure of this formula, one built by analogy with a form of Ca₂AuGa₇, in space group P4mm."]}, "run_times": {"this_property": ["Our DFT code, r²SCAN single point with Bader charges (10 atoms, 384 k-points): 30 s on 4 vCPUs (AMD EPYC)."]}}